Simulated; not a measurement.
{"molecule": "Ni(CO)(PMe3)", "what": "How carbonyl(trimethylphosphine)nickel ionises, takes up an electron and breaks into ions, in the gas", "formula": "C4H9NiOP", "ligands": {"CO": "carbonyl", "PMe3": "trimethylphosphine"}, "about": "Each species is calculated as one molecule in vacuum, in its lowest form found. Molecules are chosen to fill series, and some have never been made.", "series": ["The ions of M(CO)(PMe3), in the gas", "The ions of Ni(CO)L (L neutral), in the gas", "The ions of Ni(CO)ₙ(PMe3), in the gas", "Ions by the loss of CO from M(CO)(PMe3), in the gas", "Ions by the loss of CO from Ni(CO)L (L neutral), in the gas", "Ions by the loss of CO from Ni(CO)ₙ(PMe3), in the gas", "Ions by the loss of PMe3 from M(CO)(PMe3), in the gas", "Ions by the loss of L from Ni(CO)L (L neutral), in the gas", "Ions by the loss of PMe3 from Ni(CO)ₙ(PMe3), in the gas"], "method": {"program": "PySCF 2.15.1, with density fitting. Our own code converges most of its orbitals, by direct minimisation, moves the atoms, and does some of its sums in a faster order.", "structures": "Relaxed in ωB97X-D3(BJ) and def2-TZVP (def2-SVP on C and H past 12 atoms), with core potentials beyond Kr, and with diffuse s and p functions for an anion. Differences of its forces gave the harmonic vibrations. Hirshfeld's charges and spins rest on spherical, spin-restricted Hartree–Fock atoms in their ground configurations, with fractional fillings.", "search": "A neutral's shapes, conformers and spins were searched with the learned potential OrbMol-v2, and then with DFT. Each ion was relaxed in its likely spins, first in def2-SVP, from the neutral's structure, from forms that the potential proposed and, with up to 8 atoms, from stretched and bent ones. It's the lowest form that any start reached, even if its bonds changed. Other isomers weren't searched for, and may lie lower. For Ni(PMe3)⁻, a low form with other bonds that the search had passed over was then tried in ωB97M-V. Whatever its spin, such a further form is given only if, with the shared terms, it's over 0.05 eV below the first in ωB97M-V, and below it in another functional too.", "energies": "Differences of single points on those structures, with all electrons and scalar relativity (X2C), in x2c-TZVPPall with diffuse s, p and d functions (on H, x2c-TZVPall with a diffuse s). Each electronic state is the lowest found in ωB97X-D3(BJ), and the other methods start from it. Open shells are unrestricted, and so is a singlet where that was found to lower it. The main method is ωB97M-V, whose VV10 term is added after convergence, and B2GP-PLYP is a double hybrid. Each species has the spin that is lowest in ωB97M-V, unless all three other functionals put another lower. PBE0, and r²SCAN more so, tend to spread a hole or an extra electron too widely, which makes such ions too stable. An anion counts only if it holds its electron, in ωB97M-V and at its own structure, since the energy of one that doesn't depends on the basis.", "CCSD(T)": "On BHandHLYP's determinant of the same state, in x2c-QZVPPall with diffuse s to f functions (on H, x2c-TZVPPall with diffuse s and p). The empty orbitals are cut to the natural ones with fillings over about 10⁻⁴, and MP2 adds the rest. The valence is correlated, with the outer core of groups 1 to 12 and the filled d shell of groups 13 and 14. It isn't extrapolated to a complete basis.", "shared_terms": "Every method's value includes the same spin–orbit shift, from two-component X2C with Boettger's screening, in a split-valence basis, with 30% exact and 70% non-collinear Slater exchange, whose spin part is scaled where a transition metal's spin would otherwise change. In tests that scaling itself lowered a state by up to 0.14 eV (2% of an ionisation energy), and which states had it isn't recorded. The shift can also miss much of a degenerate level's lowering, which matters most in small radicals of heavy metals. Adiabatic values and thresholds are for 0 K, with the same unscaled zero-point energies. Vertical ones have none. An affinity is positive where the anion lies below the neutral.", "neutrals_whose_search_was_refined_in_PBE0-D3(BJ)_in_dft": ["Ni(PMe3)", "CO", "Ni(CO)", "PMe3"]}, "checks_against_measurements": ["On 24 measured vertical ionisation energies of transition metals' compounds (d⁰ and d¹⁰ halides and oxides, metallocenes and two carbonyls), ωB97M-V is off by a mean of 0.22 eV (2.3%), which passes the limit of 5% that was set beforehand, as do its trends. It had no case like this one, so this counts as unchecked.", "On 23 measured adiabatic ionisation energies of transition metals' compounds (small oxides, carbonyls, Cp compounds and three monofluorides), ωB97M-V is off by a mean of 0.22 eV (2.9%), which passes the limit of 5% that was set beforehand, as do its trends. It had no case like this one, so this counts as unchecked.", "On 16 measured thresholds of dissociative ionisation (of halomethanes, three hydrides and three carbonyls), ωB97M-V is off by a mean of 0.25 eV (2.1%), which passes the limit of 3% that was set beforehand, as do its trends. It had no case like this one, so this counts as unchecked.", "Vertical affinities and the other thresholds have no check of their own."], "check_of_the_search": "120 of these molecules, of up to 25 atoms, were drawn at random and calculated again from other starts, with twice the search. Of 63 main-group ones, 59 kept their ionisation energies and adiabatic affinity within 0.05 eV (about 0.5% of an ionisation energy), and in 1 a value changed by over 0.2 eV or only one search found the ion. Of 57 with a transition metal, 54 kept their ionisation energies and adiabatic affinity within 0.05 eV (about 0.5% of an ionisation energy), and in none a value changed by over 0.2 eV or only one search found the ion.", "check_in_a_second_code": "Psi4 1.11 repeated ωB97M-V's single points for 56 small molecules drawn at random, from its own first guess and with no search for the electronic state. Of 99 adiabatic ionisation energies and affinities, 88 agree within 0.02 eV (about 0.2% of an ionisation energy, or 1% of an affinity), and 9 differ by over 0.1 eV. In 8 of those Psi4's total energies are the higher, as they would be if it stopped in a higher state. The median difference is 0.3 meV. ", "doubts": ["Some of these results are doubtful; see the notes after them."], "ionisation": {"vertical_ionisation_energy": {"eV": {"ωB97M-V": 6.18, "PBE0-D3(BJ)": 6.23, "r²SCAN-D4": 6.72, "B2GP-PLYP-D3(BJ)": 7.77, "CCSD(T)": 6.78}, "agreement": "They agree on its sign, and span 1.59 eV (26% of ωB97M-V's).", "of_which_eV": {"spin–orbit": -0.02}}, "adiabatic_ionisation_energy": {"eV": {"ωB97M-V": 5.88, "PBE0-D3(BJ)": 6.02, "r²SCAN-D4": 6.64, "B2GP-PLYP-D3(BJ)": 7.6, "CCSD(T)": 6.62}, "agreement": "They agree on its sign, and span 1.72 eV (29% of ωB97M-V's).", "of_which_eV": {"zero-point": 0.02, "spin–orbit": -0.01}}, "the_ion's_relaxation_from_the_neutral's_structure_in_ωB97M-V_eV": -0.32, "the_orbital_that_is_emptied_in_ωB97M-V": {"percent_on": {"Ni 3d": 72, "Ni 4s": 25}, "rms_radius_Å": 1.1, "without_that_electron_it_is_a": "doublet"}}, "attachment": {"notes": ["At the neutral's structure, Ni(CO)(PMe3)⁻ isn't bound in these calculations, so no vertical affinity is given.", "No form of Ni(CO)(PMe3)⁻ was found that holds its electron and lies less than 1 eV above Ni(CO)(PMe3), in ωB97X-D3(BJ) and without zero-point energy.", "With its dipole of 5.4 D in ωB97M-V, the neutral may hold an electron very weakly at its own structure, farther out than these bases reach."]}, "breaking": {"a_threshold_is": "The least energy that an electron has to bring, for two parts at rest in their lowest forms. An ion can appear later than that, since no barrier or rate of breaking is calculated, and attachment happens only at the molecule's resonances, which aren't calculated either. A negative threshold means that the step gives out energy. To break a bond into neutrals or an ion pair, an electron usually has to excite the molecule first, which can take several eV more than the energy given. Only the breaks that are listed were calculated, and another, such as one within a ligand or the loss of H2 or HX, may need less.", "breaks": [{"parts": [{"species": "Ni(PMe3)", "name": "(trimethylphosphine)nickel", "spins": {"Ni(PMe3)": "singlet", "Ni(PMe3)⁺": "doublet", "Ni(PMe3)⁻": "doublet"}, "in_ωB97M-V_eV": {"adiabatic ionisation energy": 5.24, "adiabatic electron affinity, to Ni(PMe3)⁻ (as loosely held pieces)": 0.23}, "notes": ["Ni(PMe3)⁻ has 1 stretched or broken Ni–P bond (4.70 Å). Without the long bond, its pieces are Ni (Hirshfeld charge -0.81) and C3H9P (Hirshfeld charge -0.19).", "In the search's def2-SVP, the lowest form with the neutral's bonds is a doublet 0.1 eV higher, which may not be a minimum."]}, {"species": "CO", "name": "carbon monoxide", "spins": {"CO": "singlet", "CO⁺": "doublet"}, "in_ωB97M-V_eV": {"adiabatic ionisation energy": 14.21}, "notes": ["No form of CO⁻ was found that holds its electron and lies less than 1 eV above CO, in ωB97X-D3(BJ) and without zero-point energy."]}], "thresholds": [{"bond dissociation energy at 0 K": "Ni(CO)(PMe3) → Ni(PMe3) + CO", "eV": {"ωB97M-V": 2.01, "PBE0-D3(BJ)": 2.31, "r²SCAN-D4": 2.59, "B2GP-PLYP-D3(BJ)": 2.65, "CCSD(T)": 2.27}, "agreement": "They agree on its sign, and span 0.64 eV (32% of ωB97M-V's).", "of_which_eV": {"zero-point": -0.07, "spin–orbit": 0.0}}, {"dissociative ionisation": "e⁻ + Ni(CO)(PMe3) → Ni(PMe3)⁺ + CO + 2 e⁻", "eV": {"ωB97M-V": 7.25, "PBE0-D3(BJ)": 7.55, "r²SCAN-D4": 8.45, "B2GP-PLYP-D3(BJ)": 9.16, "CCSD(T)": 8.19}, "agreement": "They agree on its sign, and span 1.91 eV (26% of ωB97M-V's).", "of_which_eV": {"zero-point": -0.06, "spin–orbit": -0.02}, "dissociation_energy_of_Ni(CO)(PMe3)⁺_into_these_in_ωB97M-V_eV": 1.37}, {"dissociative ionisation": "e⁻ + Ni(CO)(PMe3) → Ni(PMe3) + CO⁺ + 2 e⁻", "eV": {"ωB97M-V": 16.22, "PBE0-D3(BJ)": 16.28, "r²SCAN-D4": 16.42, "B2GP-PLYP-D3(BJ)": 16.68, "CCSD(T)": 16.27}, "agreement": "They agree on its sign, and span 0.46 eV (3% of ωB97M-V's).", "of_which_eV": {"zero-point": -0.07, "spin–orbit": 0.0}, "dissociation_energy_of_Ni(CO)(PMe3)⁺_into_these_in_ωB97M-V_eV": 10.34}, {"dissociative attachment": "e⁻ + Ni(CO)(PMe3) → Ni(PMe3)⁻ (as loosely held pieces) + CO", "eV": {"ωB97M-V": 1.78, "PBE0-D3(BJ)": 2.04, "r²SCAN-D4": 2.87, "B2GP-PLYP-D3(BJ)": 3.72, "CCSD(T)": 2.56}, "agreement": "They agree on its sign, and span 1.94 eV (109% of ωB97M-V's).", "of_which_eV": {"zero-point": -0.11, "spin–orbit": -0.03}}, {"ion pair": "e⁻ + Ni(CO)(PMe3) → Ni(PMe3)⁻ (as loosely held pieces) + CO⁺ + e⁻", "eV": {"ωB97M-V": 15.99, "PBE0-D3(BJ)": 16.02, "r²SCAN-D4": 16.7, "B2GP-PLYP-D3(BJ)": 17.75, "CCSD(T)": 16.55}, "agreement": "They agree on its sign, and span 1.76 eV (11% of ωB97M-V's).", "of_which_eV": {"zero-point": -0.11, "spin–orbit": -0.03}}]}, {"parts": [{"species": "Ni(CO)", "name": "carbonylnickel", "spins": {"Ni(CO)": "singlet", "Ni(CO)⁺": "doublet", "Ni(CO)⁻": "doublet"}, "in_ωB97M-V_eV": {"adiabatic ionisation energy": 7.11, "adiabatic electron affinity": 0.38}}, {"species": "PMe3", "name": "trimethylphosphine", "spins": {"PMe3": "singlet", "PMe3⁺": "doublet"}, "in_ωB97M-V_eV": {"adiabatic ionisation energy": 7.79}, "notes": ["No form of PMe3⁻ was found that holds its electron and lies less than 1 eV above PMe3, in ωB97X-D3(BJ) and without zero-point energy."]}], "thresholds": [{"bond dissociation energy at 0 K": "Ni(CO)(PMe3) → Ni(CO) + PMe3", "eV": {"ωB97M-V": 1.81, "PBE0-D3(BJ)": 1.97, "r²SCAN-D4": 2.14, "B2GP-PLYP-D3(BJ)": 2.19, "CCSD(T)": 2.05}, "agreement": "They agree on its sign, and span 0.38 eV (21% of ωB97M-V's).", "of_which_eV": {"zero-point": -0.04, "spin–orbit": 0.0}}, {"dissociative ionisation": "e⁻ + Ni(CO)(PMe3) → Ni(CO)⁺ + PMe3 + 2 e⁻", "eV": {"ωB97M-V": 8.92, "PBE0-D3(BJ)": 9.29, "r²SCAN-D4": 10.18, "B2GP-PLYP-D3(BJ)": 10.86, "CCSD(T)": 9.85}, "agreement": "They agree on its sign, and span 1.94 eV (22% of ωB97M-V's).", "of_which_eV": {"zero-point": -0.05, "spin–orbit": -0.01}, "dissociation_energy_of_Ni(CO)(PMe3)⁺_into_these_in_ωB97M-V_eV": 3.04}, {"dissociative ionisation": "e⁻ + Ni(CO)(PMe3) → Ni(CO) + PMe3⁺ + 2 e⁻", "eV": {"ωB97M-V": 9.6, "PBE0-D3(BJ)": 9.55, "r²SCAN-D4": 9.65, "B2GP-PLYP-D3(BJ)": 9.87, "CCSD(T)": 9.89}, "agreement": "They agree on its sign, and span 0.34 eV (4% of ωB97M-V's).", "of_which_eV": {"zero-point": -0.06, "spin–orbit": 0.0}, "dissociation_energy_of_Ni(CO)(PMe3)⁺_into_these_in_ωB97M-V_eV": 3.72}, {"dissociative attachment": "e⁻ + Ni(CO)(PMe3) → Ni(CO)⁻ + PMe3", "eV": {"ωB97M-V": 1.43, "PBE0-D3(BJ)": 1.35, "r²SCAN-D4": 1.28, "B2GP-PLYP-D3(BJ)": 1.5, "CCSD(T)": 1.35}, "agreement": "They agree on its sign, and span 0.22 eV (15% of ωB97M-V's).", "of_which_eV": {"zero-point": -0.06, "spin–orbit": 0.0}}, {"ion pair": "e⁻ + Ni(CO)(PMe3) → Ni(CO)⁻ + PMe3⁺ + e⁻", "eV": {"ωB97M-V": 9.22, "PBE0-D3(BJ)": 8.93, "r²SCAN-D4": 8.8, "B2GP-PLYP-D3(BJ)": 9.18, "CCSD(T)": 9.2}, "agreement": "They agree on its sign, and span 0.42 eV (5% of ωB97M-V's).", "of_which_eV": {"zero-point": -0.07, "spin–orbit": 0.0}}]}], "notes": ["In ωB97M-V the lowest dissociative ionisation here is e⁻ + Ni(CO)(PMe3) → Ni(PMe3)⁺ + CO + 2 e⁻, at 7.25 eV. It's the lowest in the other methods too.", "In ωB97M-V the lowest dissociative attachment here is e⁻ + Ni(CO)(PMe3) → Ni(CO)⁻ + PMe3, at 1.43 eV. It's the lowest in the other methods too."]}, "structures": [{"species": "Ni(CO)(PMe3)", "spin": "singlet", "starts_relaxed": {"by the learned potential": 24, "by DFT": 2}, "in_ωB97X-D3(BJ)": {"parts": [{"part": "Ni", "count": 1, "Hirshfeld_charge_e": -0.2}, {"part": "CO", "count": 1, "distances_Å": {"Ni–C": 1.731}, "Hirshfeld_charge_e": -0.09}, {"part": "PMe3", "count": 1, "distances_Å": {"Ni–P": 2.2}, "Hirshfeld_charge_e": 0.29}], "angles_degrees": {"C–Ni–P": [179]}, "zero_point_energy_eV": 3.345, "atoms_Å": "Ni 0.000 0.000 0.000; C 0.947 -1.435 0.207; O 1.573 -2.389 0.339; C -2.279 1.800 -1.791; P -1.216 1.807 -0.309; C -0.298 3.372 -0.498; C -2.402 2.213 1.017; H -2.972 0.948 -1.738; H -1.654 1.673 -2.687; H -2.855 2.734 -1.878; H 0.308 3.551 0.403; H -0.979 4.223 -0.653; H 0.386 3.292 -1.356; H -2.972 3.126 0.781; H -1.858 2.358 1.961; H -3.099 1.374 1.152"}}, {"species": "Ni(CO)(PMe3)⁺", "spin": "doublet", "⟨S²⟩_in_ωB97M-V": 0.75, "starts_relaxed": {"by the learned potential": 22, "by DFT": 3}, "in_ωB97X-D3(BJ)": {"parts": [{"part": "Ni", "count": 1, "Hirshfeld_charge_e": 0.26, "Hirshfeld_spin": 0.98}, {"part": "CO", "count": 1, "distances_Å": {"Ni–C": 1.922}, "Hirshfeld_charge_e": 0.23, "Hirshfeld_spin": 0.0}, {"part": "PMe3", "count": 1, "distances_Å": {"Ni–P": 2.27}, "Hirshfeld_charge_e": 0.52, "Hirshfeld_spin": 0.01}], "angles_degrees": {"C–Ni–P": [180]}, "zero_point_energy_eV": 3.362, "atoms_Å": "Ni 0.000 0.000 0.000; C 0.080 0.410 1.876; O 0.126 0.650 2.971; C -1.704 -1.144 -2.734; P -0.100 -0.481 -2.216; C 0.187 0.959 -3.277; C 1.119 -1.714 -2.742; H -2.500 -0.415 -2.518; H -1.697 -1.357 -3.813; H -1.922 -2.073 -2.187; H -0.567 1.732 -3.074; H 1.184 1.379 -3.079; H 0.125 0.668 -4.336; H 1.022 -1.906 -3.821; H 2.135 -1.351 -2.532; H 0.962 -2.655 -2.196"}}], "notes_on_the_results": {"doubts": ["ωB97M-V is 0.95 eV from CCSD(T) for e⁻ + Ni(CO)(PMe3) → Ni(PMe3)⁺ + CO + 2 e⁻ (and over 0.35 eV for the vertical ionisation energy, the adiabatic ionisation energy and 3 more thresholds), so the main value is unsure.", "CCSD(T) is unsure, since its triples move it by 1.33 eV for e⁻ + Ni(CO)(PMe3) → Ni(CO)⁺ + PMe3 + 2 e⁻ (and over 0.6 eV for the vertical ionisation energy, the adiabatic ionisation energy and 3 more thresholds).", "The double hybrid lies 1.05 eV outside the other functionals' range for e⁻ + Ni(CO)(PMe3) → Ni(PMe3)⁻ (as loosely held pieces) + CO⁺ + e⁻ (and over 0.6 eV for the adiabatic ionisation energy, the vertical ionisation energy and 3 more thresholds). Either side may be wrong, as where one determinant describes a species badly.", "The triplet of Ni(PMe3) lies too close to its singlet to be sure of its spin."]}, "run_times": ["search over shapes, conformers and spins, with the learned potential OrbMol-v2 (16 atoms): 30 s on 4 vCPUs (AMD EPYC).", "ωB97X-D3(BJ) relaxations of a neutral species, with its vibrations, and its single points in four functionals and with spin–orbit coupling, and its ions at that structure, its Hartree–Fock orbitals and its dipole in small fields, in PySCF, 2 runs (14 to 16 atoms): 842 to 1,451 s each on 8 vCPUs (AMD EPYC).", "CCSD(T) in a quadruple-zeta basis, in PySCF, 3 runs (16 atoms): 992 to 9,912 s each on 32 vCPUs (AMD EPYC).", "search over the ions' shapes, conformers and spins, with the learned potential OrbMol-v2, 4 runs (3 to 16 atoms): 14 to 43 s each on 4 vCPUs (AMD EPYC, Intel Xeon).", "ωB97X-D3(BJ) relaxations of a cation, with its vibrations, and its single points in four functionals and with spin–orbit coupling, in PySCF, 2 runs (14 to 16 atoms): 778 to 1,299 s each on 8 vCPUs (AMD EPYC, Intel Xeon).", "ωB97X-D3(BJ) relaxations of an anion, in PySCF (16 atoms): 812 s on 8 vCPUs (AMD EPYC).", "CCSD(T) in a quadruple-zeta basis, in PySCF, 5 runs (14 atoms): 420 to 4,010 s each on 16 vCPUs (AMD EPYC, Intel Xeon).", "ωB97X-D3(BJ) relaxations of an anion, with its vibrations, and its single points in four functionals and with spin–orbit coupling, in PySCF (14 atoms): 1,110 s on 8 vCPUs (AMD EPYC).", "ωB97X-D3(BJ) relaxations of an anion, in PySCF, 3 runs (2 to 14 atoms): 14 to 72 s each on 4 vCPUs (AMD EPYC, Intel Xeon).", "ωB97X-D3(BJ) relaxations of a neutral species, with its vibrations, and its single points in four functionals and with spin–orbit coupling, and its ions at that structure, its Hartree–Fock orbitals and its dipole in small fields, in PySCF, 3 runs (2 to 13 atoms): 21 to 248 s each on 4 vCPUs (AMD EPYC).", "CCSD(T) in a quadruple-zeta basis, in PySCF, 2 runs (2 atoms): 7 to 11 s each on 4 vCPUs (AMD EPYC).", "ωB97X-D3(BJ) relaxations of a cation, with its vibrations, and its single points in four functionals and with spin–orbit coupling, in PySCF, 3 runs (2 to 13 atoms): 26 to 298 s each on 4 vCPUs (AMD EPYC).", "CCSD(T) in a quadruple-zeta basis, in PySCF, 8 runs (3 to 13 atoms): 40 to 307 s each on 8 vCPUs (AMD EPYC, Intel Xeon).", "ωB97X-D3(BJ) relaxations of an anion, with its vibrations, and its single points in four functionals and with spin–orbit coupling, in PySCF (3 atoms): 317 s on 4 vCPUs (AMD EPYC)."]}